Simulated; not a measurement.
{"formula": "Rb2RaU2O7", "space_group": "I4/mmm", "property": "Bader charges", "method": {"name": "r²SCAN+U (U = 1 eV on uranium), with Bader's analysis of the density", "program": "our DFT code", "known_error": "In our tests on over 100 crystals, our DFT code's and VASP's mean charges of an element differed by 0.01 e in the median, and by about 0.3 e at most, in perchlorates, where our DFT code's match a calculation with all the electrons."}, "notes": ["Sites are numbered by element in the order of the structure's list, and are given only where an element's atoms differ by 0.05 e or more.", "A Bader charge is not an oxidation state: in a salt it's usually smaller, and in an alloy it also counts how the atoms share the space.", "Our own script averages the atoms' charges, and gives any maximum of the density on a bond between two like atoms of a non-metal or metalloid to those atoms.", "The values leave out spin–orbit coupling.", "The remaining notes are on the crystal's structure and ground state.", "Nearly all the compounds of Ra from which the hull is built are copies of like elements' compounds, so a missing competing phase is likelier than usual.", "The ground state's moments on uranium are the spins alone, without the orbital moments that spin–orbit coupling brings. The real moments on uranium, and their order, may be quite different, or they may vanish.", "In our tests on UO₂, CeO₂ and CeF₃, the gap in r²SCAN+U was about 1 to 3 eV too narrow (against the measured gaps in Chen and Kaltsoyannis, J. Phys. Chem. C 126, 11426, 2022; Lukens et al., Chemical Science, 2023; and Itoh et al., Journal of Luminescence, 2009).", "With spin–orbit coupling a gap in r²SCAN+U is usually too narrow, so it needn't be nearer the real one than the gap without.", "r²SCAN+U can choose the wrong magnetic order, or give one to a crystal that really has none."], "values": {"mean_charges_e": {"Rb": 0.85, "Ra": 1.62, "U": 2.78, "O": -1.27}, "charges_of_unlike_sites_e": {"O1": -1.27, "O2": -1.22, "O3": -1.29}, "mean_basin_volumes_Å3": {"Rb": 26.8, "Ra": 25.8, "U": 15.4, "O": 15.9}}, "structure": {"cell": {"a": 4.405, "c": 22.892}, "sites": [["Rb", "4e", 0, 0, 0.1926], ["Ra", "2a", 0, 0, 0], ["U", "4e", 0, 0, 0.4029], ["O", "2b", 0, 0, 0.5], ["O", "4e", 0, 0, 0.3168], ["O", "8g", 0, 0.5, 0.0891]], "relaxed_in": "r²SCAN+U (U = 1 eV on uranium)", "starting_structure": "a guess, made by putting other elements into another crystal's structure, with its cell estimated from like compounds, by learned potentials and a fit to DFT's volumes"}, "ground_state": {"method": "r²SCAN+U", "program": "our DFT code", "energy_above_hull_meV_per_atom": 0, "magnetic_order": "antiferromagnetic"}, "run_times": {"this_property": ["Our DFT code, r²SCAN+U single point with Bader charges (24 atoms, 100 k-points, spin-polarised): 94 s on 16 vCPUs (Intel Xeon)."]}}